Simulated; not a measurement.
{"formula": "HfV3Ga2N2", "space_group": "P3m1", "property": "orbital make-up of the electronic states", "method": {"name": "r²SCAN, with Löwdin's projections of the states", "program": "our DFT code", "known_error": "In our tests on 61 crystals, our DFT code and VASP agreed within 0.05 eV on a centre and 1 point on a share nine times in ten, but another choice of orbitals often changes a share by 10 to 60% of itself, and typically moves a centre by 0.1 eV, or by 0.3 for an early metal's d and 0.7 for a metal's p."}, "notes": ["Our DFT code projects the states on free atoms' orbitals, made orthogonal by Löwdin's method, and our own script averages over energy, so counts and shares are approximate.", "A shell's centre is the mean energy of the middle 80% of its filled states, over all its element's atoms, and its marks are the means around their 10% and 90% points. Its count includes its share of the bonds, so a formally empty shell has one too.", "What a shell has below the lowest energy that is counted, as in the 2s bands of N, O and F, is left out, so its count can be short.", "Energies are from the Fermi level, and states are counted down to −12 eV, or −17 for Ga 4s. A shell may have gaps between its marks, so its centre is a mean and needn't be a level. Weight in a distant band can pull a mark far out, and the centre too.", "Densities of states are of both spins, and are converged to about 5%, except beside narrow peaks and in dips. Those at the Fermi level are averaged over about 0.1 eV, so beside a steep edge they take in its tail.", "The rest of the states lies in shells that aren't named, such as most elements' outer s, or in no orbital, as between the atoms. Most metals' empty p shells aren't projected on, so their neighbours' counts and shares take in part of that weight.", "These states are calculated without spin–orbit coupling, which would split Hf 5d.", "The remaining notes are on the crystal's structure and ground state.", "r²SCAN can give a metal moments that are too large, or that the real one lacks, and can choose the wrong order."], "caution": "The crystal's structure or ground state is in some doubt; see the notes after the results.", "values": {"filled_shells": {"Hf 5d": {"electrons_per_atom": 2.8, "centre_eV": -3.21, "lower_mark_eV": -6.9, "upper_mark_eV": -0.6}, "V 3d": {"electrons_per_atom": 3.7, "centre_eV": -2.43, "lower_mark_eV": -6.4, "upper_mark_eV": -0.3}, "Ga 4s": {"electrons_per_atom": 1.2, "centre_eV": -6.56, "lower_mark_eV": -9.5, "upper_mark_eV": -3.3}, "Ga 4p": {"electrons_per_atom": 2.3, "centre_eV": -3.26, "lower_mark_eV": -7.7, "upper_mark_eV": -1.2}, "N 2p": {"electrons_per_atom": 4.1, "centre_eV": -6.18, "lower_mark_eV": -7.5, "upper_mark_eV": -4.7}}, "states_at_the_fermi_level_per_eV_per_atom": 0.55, "mean_states_per_eV_per_atom_in_ranges_from_the_fermi_level": {"−1.5 to 0 eV": 0.48, "−0.3 to 0 eV": 0.58, "0 to 0.3 eV": 0.57, "0 to 1.5 eV": 0.76}, "shares_at_the_fermi_level_percent": {"V 3d": 77, "Hf 5d": 9, "Ga 4p": 7, "N 2p": 4, "Ga 4s": 1, "the rest": 2}, "states_at_the_fermi_level_per_eV_per_atom_of_its_element": {"Hf 5d": 0.38, "V 3d": 1.12, "Ga 4s": 0.025, "Ga 4p": 0.15, "N 2p": 0.093}}, "structure": {"cell": {"a": 2.998, "c": 13.005}, "sites": [["Hf", "1a", 0, 0, 0], ["V", "1a", 0, 0, 0.3346], ["V", "1b", "1/3", "2/3", 0.4933], ["V", "1b", "1/3", "2/3", 0.8139], ["Ga", "1a", 0, 0, 0.6533], ["Ga", "1b", "1/3", "2/3", 0.1764], ["N", "1c", "2/3", "1/3", 0.4138], ["N", "1c", "2/3", "1/3", 0.8952]], "relaxed_in": "r²SCAN", "starting_structure": "a calculated one from the Open Quantum Materials Database"}, "ground_state": {"method": "r²SCAN", "program": "our DFT code", "energy_above_hull_meV_per_atom": 106, "magnetic_order": "antiferromagnetic", "kind_of_order_is_decided_in_this_method": false}, "notes_on_the_results": {"notes": ["Within 1.5 eV of the Fermi level the density of states, per eV and atom and averaged over about 0.1 eV, is highest (1.07) at +1.40 eV. Within 1.5 eV of the Fermi level it is lowest (0.29) at −1.20 eV.", "The remaining notes are on the crystal's structure and ground state.", "The magnetic order is undecided, since the lowest states are too close to rank with confidence.", "In its magnetic order, a distortion shifts atoms by up to 0.01 Å, which is averaged out in the structure that is given."]}, "run_times": {"this_property": ["Our DFT code, r²SCAN single point with density of states (16 atoms, 252 k-points, 1,430-point k-mesh for the density of states, spin-polarised): 3.1 min on 16 vCPUs (AMD EPYC)."]}}